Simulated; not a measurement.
{"material": "TaC on In₂AsP(110)", "family": "semiconductors under one contact", "design": {"semiconductor": "In2AsP", "face": "(110)", "contact": "TaC"}, "name": "TaC on In₂AsP(110)", "semiconductor": "In2AsP", "semiconductor_face": "(110)", "contact": "TaC", "contact_structure": "rock salt", "contact_space_group": "Fm-3m", "spin": "none, so any magnetic order is left out", "terminating_element": null, "segregated_element": null, "method": "Periodic cells of alternating semiconductor and contact, each with two interfaces and its own orientation of the contact, which takes the strain. The learned potential PET-MAD chose each cell's endings and arrangement. Our DFT code then relaxed all but the semiconductor's middle in r²SCAN (PAW, 480 eV). A barrier joins r²SCAN's Fermi level to the bulk's HSE06 band edges through the electrostatic potential in that middle, with spin–orbit coupling in the valence edge. It and the interface energy are means of the cell's two interfaces. The interface energy is against the bulk semiconductor and the strained contact, whose strain energy is the learned potential's, at the chemical potentials given, which are in the middle of any range that is left free, and against the pure element for any added atoms. That with no reservoir has each cell at the potentials that favour it least, of those that the two crystals allow with the difference between the two mixed elements held as given. A relaxation has settled once its forces are under 0.12 eV/Å and the next step promises under 0.03 eV, or once they are under 0.35 eV/Å and two steps have gained under 0.03 eV.", "check_against_measurements": {"summary": "The calculated electron barriers were compared with 84 published values, for cleanly laid metals and a few silicides on 16 semiconductors, and their difference between two semiconductors under one contact was 0.42 eV off (root mean square), or 0.38 eV without two partly finished cases. Diamond, SiC, GaN and ZnO were then set aside, as their barriers had been 0.6 to 1.2 eV off in separate checks of changing the contact, and on the other eleven it was 0.30 eV off, against 0.58 eV for predicting none, with barriers that were 0.16 eV too low on average, and nearly 0.4 eV on ZnS, ZnTe and CdTe. The difference between two contacts on one III–V crystal was worse than predicting none, and so was that between two nitrides or other such compounds on Si or Ge. On Ge, counting a later comparison, six of the seven contacts that were calculated under 0.35 eV measure 0.49 to 0.60. The ordered alloys, InAs, GaSb, AlSb, AlP, BP, BAs, BeTe, CdSe, the polar faces of CdS, compound contacts on any of these but Si and Ge, hole barriers, interface energies and the effect of changing the face are unchecked.", "properties": {"electron barrier": {"bar": "missed, with an error in a change of 0.42 eV, against a bar of 0.40 and 1.50 for predicting no change, once two partly finished cases are counted", "least_change_taken_as_resolved": "0.45 eV"}}, "failed": {"a barrier's change between two contacts on one III–V crystal": "an error in a change of 0.22 eV, against a bar of 0.40 and 0.17 for predicting no change", "a barrier's change between two nitrides or other such compounds on Si or Ge": "an error in a change of 0.36 eV, against a bar of 0.40 and 0.26 for predicting no change"}}, "notes": ["arsenic's chemical potential is against its layers as r²SCAN relaxed them, which lie much further apart than in grey arsenic", "every interface is clean and at 0 K; the search lets the outer 3 to 4 Å of each crystal mix, which for a reactive metal can take up most or all of the contact, as that may be only 11 Å thick", "the search is short and can miss the lowest arrangement, and the barriers have no image lowering or band bending", "the k-mesh is shifted to leave out the zone's centre, so states at a band's very edge aren't sampled; a negative barrier means that the Fermi level lies in the band, and its size is rough", "VASP supplied the band edges' small steps from the k-mesh to the true extrema, and the spin–orbit shift", "the two mixed elements' chemical potentials differ as the energies of formation of InAs and InP do, or as nearly as the contact allows", "In₂AsP is an ordered crystal, which stands for the alloy with equal parts"], "caution": "Some of these results are doubtful; see the notes after them.", "electron_barrier_eV": -0.22, "hole_barrier_eV": 0.98, "hse06_band_gap_eV": 0.75, "interface_energy_J_per_m2": 1.26, "interface_energy_with_no_reservoir_J_per_m2": 1.86, "values_are": "means over the cells", "cells_without_a_result": 0, "barrier_standard_error_eV": 0.22, "barrier_standard_error_is": "from these cells' scatter", "chemical_potentials_against_the_elements_eV": {"In": -0.37, "As": -0.39, "P": -0.37, "Ta": -0.74, "C": -0.74}, "cells": [{"contact_face": "(111)", "contact_strains_percent": [3.6, -4.9], "area_angstrom2": 102.0, "formula": "C60As25In48P27Ta72", "electron_barrier_eV": -0.44, "hole_barrier_eV": 1.19, "interface_energy_J_per_m2": 1.08, "k_mesh": [4, 2, 1], "largest_force_eV_per_angstrom": 0.093, "relaxation_settled": true, "thickest_mixed_layer_angstrom": 0.0, "contact_atoms": 132, "contact_atoms_over_3.6_angstrom_from_the_semiconductors": 93, "structure_from_the_learned_potential": {"lattice_angstrom": [[0.0, 6.001, 0.0], [-16.992, 0.0, 0.0], [-0.857, -0.673, 40.979]], "species": ["Ta", "Ta", "Ta", "Ta", "Ta", "Ta", "Ta", "Ta", "Ta", "Ta", "Ta", "Ta", "C", "C", "C", "C", "C", "C", "C", "C", "C", "C", "C", "C", "Ta", "Ta", "Ta", "Ta", "Ta", "Ta", "Ta", "Ta", "Ta", "Ta", "Ta", "Ta", "P", "P", "P", "P", "P", "P", "In", "In", "In", "In", "In", "In", "In", "In", "As", "As", "As", "As", "P", "P", "In", "P", "P", "In", "In", "In", "As", "As", "As", "As", "In", "In", "In", "In", "In", "P", "In", "P", "In", "P", "In", "P", "As", "As", "As", "As", "In", "In", "In", "In", "In", "P", "In", "P", "In", "P", "In", "P", "As", "As", "As", "As", "In", "In", "In", "In", "In", "P", "In", "P", "In", "P", "In", "P", "In", "As", "In", "In", "In", "As", "As", "As", "P", "P", "P", "P", "In", "In", "In", "In", "In", "In", "In", "In", "As", "As", "As", "As", "As", "P", "Ta", "Ta", "Ta", "Ta", "Ta", "Ta", "Ta", "Ta", "Ta", "Ta", "Ta", "Ta", "C", "C", "C", "C", "C", "C", "C", "C", "C", "C", "C", "C", "Ta", "Ta", "Ta", "Ta", "Ta", "Ta", "Ta", "Ta", "Ta", "Ta", "Ta", "Ta", "C", "C", "C", "C", "C", "C", "C", "C", "C", "C", "C", "C", "Ta", "Ta", "Ta", "Ta", "Ta", "Ta", "Ta", "Ta", "Ta", "Ta", "Ta", "Ta", "C", "C", "C", "C", "C", "C", "C", "C", "C", "C", "C", "C", "Ta", "Ta", "Ta", "Ta", "Ta", "Ta", "Ta", "Ta", "Ta", "Ta", "Ta", "Ta", "C", "C", "C", "C", "C", "C", "C", "C", "C", "C", "C", "C"], "cartesian_positions_angstrom": [[-13.469, 3.916, -16.606], [-13.475, 0.933, -16.603], [-2.18, 0.913, -16.577], [-10.704, 5.414, -16.593], [-2.175, 3.924, -16.572], [-10.686, 2.414, -16.583], [-7.82, 3.899, -16.572], [-7.816, 0.927, -16.57], [-5.002, 2.407, -16.544], [-16.355, 2.428, -16.543], [-5.01, 5.408, -16.544], [-16.356, 5.421, -16.526], [-12.521, 5.418, -15.298], [-6.86, 5.408, -15.28], [-6.851, 2.405, -15.272], [-15.363, 0.941, -15.27], [-15.345, 3.918, -15.271], [-9.714, 3.875, -15.282], [-12.514, 2.425, -15.273], [-9.726, 0.945, -15.276], [-1.194, 5.419, -15.237], [-1.206, 2.425, -15.242], [-4.084, 0.9, -15.226], [-4.074, 3.916, -15.229], [-8.8, 5.414, -14.221], [-14.364, 5.438, -14.19], [-3.013, 2.41, -14.108], [-14.397, 2.437, -14.108], [-3.004, 5.414, -14.086], [-11.511, 3.914, -14.051], [-11.537, 0.92, -14.054], [-5.962, 3.894, -14.03], [-0.237, 0.948, -14.004], [-5.956, 0.891, -13.992], [-0.213, 3.9, -13.98], [-8.701, 2.413, -13.956], [-2.097, 3.852, -12.31], [-10.411, 5.481, -12.28], [-10.564, 2.398, -12.235], [-2.166, 1.005, -12.167], [-15.92, 2.408, -12.174], [-6.779, 2.446, -12.124], [-13.142, 5.109, -11.749], [-16.158, 5.62, -11.718], [-4.506, 5.578, -11.679], [-7.598, 5.59, -11.695], [-10.543, 2.963, -9.7], [-2.078, 3.052, -9.758], [-6.411, 2.868, -9.524], [-15.067, 2.868, -9.515], [-8.411, 4.529, -9.439], [-16.96, 4.644, -9.432], [-12.795, 4.253, -9.39], [-4.308, 4.424, -9.392], [-2.12, 1.59, -7.545], [-10.603, 1.524, -7.526], [-12.716, 0.042, -7.431], [-6.356, 1.455, -7.42], [-14.866, 1.442, -7.423], [-4.196, 0.095, -7.371], [-8.504, 0.093, -7.354], [-0.042, 0.134, -7.314], [-12.744, 4.501, -5.309], [-8.496, 4.501, -5.309], [-4.248, 4.501, -5.309], [-16.992, 4.501, -5.309], [-14.868, 2.953, -5.309], [-10.62, 2.953, -5.309], [-6.372, 2.953, -5.309], [-2.124, 2.953, -5.309], [-12.744, 0.047, -3.186], [-14.868, 1.5, -3.186], [-8.496, 0.047, -3.186], [-10.62, 1.5, -3.186], [-4.248, 0.047, -3.186], [-6.372, 1.5, -3.186], [-16.992, 0.047, -3.186], [-2.124, 1.5, -3.186], [-12.744, 4.501, -1.062], [-8.496, 4.501, -1.062], [-4.248, 4.501, -1.062], [-16.992, 4.501, -1.062], [-14.868, 2.953, -1.062], [-10.62, 2.953, -1.062], [-6.372, 2.953, -1.062], [-2.124, 2.953, -1.062], [-12.744, 0.047, 1.062], [-14.868, 1.5, 1.062], [-8.496, 0.047, 1.062], [-10.62, 1.5, 1.062], [-4.248, 0.047, 1.062], [-6.372, 1.5, 1.062], [-16.992, 0.047, 1.062], [-2.124, 1.5, 1.062], [-12.744, 4.501, 3.186], [-8.496, 4.501, 3.186], [-4.248, 4.501, 3.186], [-16.992, 4.501, 3.186], [-14.868, 2.953, 3.186], [-10.62, 2.953, 3.186], [-6.372, 2.953, 3.186], [-2.124, 2.953, 3.186], [-12.744, 0.047, 5.309], [-14.868, 1.5, 5.309], [-8.496, 0.047, 5.309], [-10.62, 1.5, 5.309], [-4.248, 0.047, 5.309], [-6.372, 1.5, 5.309], [-16.992, 0.047, 5.309], [-2.124, 1.5, 5.309], [-2.111, 3.045, 7.283], [-8.486, 4.367, 7.372], [-14.86, 3.014, 7.377], [-10.673, 2.964, 7.388], [-6.341, 2.895, 7.443], [-0.007, 4.535, 7.452], [-4.247, 4.508, 7.506], [-12.75, 4.564, 7.575], [-14.986, 1.465, 9.419], [-10.532, 1.442, 9.417], [-6.428, 1.257, 9.427], [-2.114, 1.722, 9.428], [-8.598, 5.763, 9.528], [-0.128, 0.081, 9.54], [-4.16, 0.133, 9.577], [-12.746, 0.18, 9.714], [-2.42, 3.028, 11.613], [-9.736, 2.119, 11.714], [-15.37, 2.324, 11.723], [-6.668, 1.972, 11.802], [-0.166, 4.836, 12.04], [-12.761, 3.317, 12.063], [-9.666, 4.908, 12.06], [-6.245, 4.69, 12.122], [-3.425, 0.246, 12.186], [-12.801, 0.2, 12.3], [-10.906, 0.255, 13.996], [-2.333, 4.714, 13.992], [-5.242, 0.224, 14.056], [-10.931, 3.288, 14.083], [-8.076, 4.758, 14.098], [-13.694, 1.743, 14.11], [-13.676, 4.748, 14.121], [-16.548, 0.251, 14.129], [-16.581, 3.233, 14.133], [-5.258, 3.248, 14.14], [-2.439, 1.708, 14.152], [-8.127, 1.747, 14.212], [-4.235, 4.742, 15.247], [-1.408, 0.213, 15.272], [-15.602, 4.744, 15.286], [-7.093, 3.239, 15.299], [-7.111, 0.248, 15.299], [-4.254, 1.726, 15.292], [-1.412, 3.232, 15.3], [-9.957, 4.764, 15.314], [-9.965, 1.757, 15.316], [-15.574, 1.748, 15.326], [-12.737, 0.239, 15.351], [-12.746, 3.249, 15.355], [-3.274, 3.246, 16.571], [-11.765, 1.74, 16.601], [-3.289, 0.217, 16.586], [-14.639, 3.244, 16.61], [-14.638, 0.243, 16.616], [-6.101, 1.73, 16.597], [-0.459, 1.732, 16.603], [-6.124, 4.749, 16.6], [-11.765, 4.75, 16.623], [-0.47, 4.732, 16.615], [-8.969, 3.259, 16.622], [-8.985, 0.238, 16.63], [-2.307, 1.736, 17.894], [-2.307, 4.734, 17.902], [-5.127, 3.244, 17.891], [-7.964, 1.748, 17.897], [-5.128, 0.237, 17.899], [-7.962, 4.747, 17.901], [-10.798, 3.243, 17.923], [-13.644, 1.742, 17.913], [-10.804, 0.246, 17.929], [-13.639, 4.744, 17.916], [-16.477, 3.234, 17.91], [-16.474, 0.235, 17.908], [-4.15, 4.741, 19.221], [-4.15, 1.743, 19.213], [-6.982, 0.245, 19.218], [-9.808, 4.744, 19.236], [-6.979, 3.245, 19.217], [-9.81, 1.743, 19.233], [-12.658, 0.242, 19.228], [-15.486, 4.74, 19.226], [-12.658, 3.242, 19.225], [-15.492, 1.739, 19.229], [-1.327, 0.239, 19.224], [-1.33, 3.239, 19.227], [-3.166, 3.241, 20.511], [-3.164, 0.244, 20.509], [-5.987, 4.743, 20.506], [-8.815, 3.243, 20.509], [-5.987, 1.744, 20.504], [-8.816, 0.24, 20.51], [-11.653, 4.741, 20.506], [-14.502, 3.239, 20.505], [-11.654, 1.741, 20.505], [-14.504, 0.24, 20.507], [-0.338, 4.741, 20.51], [-0.342, 1.74, 20.512], [-5.005, 0.241, 21.798], [-5.004, 3.243, 21.801], [-7.827, 1.74, 21.783], [-10.659, 0.24, 21.793], [-7.824, 4.74, 21.791], [-10.659, 3.239, 21.793], [-13.497, 1.74, 21.772], [-16.343, 0.241, 21.802], [-13.504, 4.741, 21.769], [-16.34, 3.243, 21.8], [-2.176, 1.744, 21.797], [-2.171, 4.744, 21.795], [-4.021, 4.744, 23.114], [-4.023, 1.743, 23.119], [-6.845, 0.24, 23.111], [-9.672, 4.739, 23.112], [-6.845, 3.234, 23.112], [-9.674, 1.738, 23.105], [-12.514, 0.236, 23.081], [-15.353, 4.746, 23.11], [-12.511, 3.243, 23.079], [-15.356, 1.745, 23.107], [-1.192, 0.245, 23.122], [-1.191, 3.249, 23.117]]}, "structure_relaxed_in_r2scan": {"lattice_angstrom": [[0.0, 6.001, 0.0], [-16.992, 0.0, 0.0], [-0.961, -0.654, 41.025]], "species": ["Ta", "Ta", "Ta", "Ta", "Ta", "Ta", "Ta", "Ta", "Ta", "Ta", "Ta", "Ta", "C", "C", "C", "C", "C", "C", "C", "C", "C", "C", "C", "C", "Ta", "Ta", "Ta", "Ta", "Ta", "Ta", "Ta", "Ta", "Ta", "Ta", "Ta", "Ta", "P", "P", "P", "P", "P", "P", "In", "In", "In", "In", "In", "In", "In", "In", "As", "As", "As", "As", "P", "P", "In", "P", "P", "In", "In", "In", "As", "As", "As", "As", "In", "In", "In", "In", "In", "P", "In", "P", "In", "P", "In", "P", "As", "As", "As", "As", "In", "In", "In", "In", "In", "P", "In", "P", "In", "P", "In", "P", "As", "As", "As", "As", "In", "In", "In", "In", "In", "P", "In", "P", "In", "P", "In", "P", "In", "As", "In", "In", "In", "As", "As", "As", "P", "P", "P", "P", "In", "In", "In", "In", "In", "In", "In", "In", "As", "As", "As", "As", "As", "P", "Ta", "Ta", "Ta", "Ta", "Ta", "Ta", "Ta", "Ta", "Ta", "Ta", "Ta", "Ta", "C", "C", "C", "C", "C", "C", "C", "C", "C", "C", "C", "C", "Ta", "Ta", "Ta", "Ta", "Ta", "Ta", "Ta", "Ta", "Ta", "Ta", "Ta", "Ta", "C", "C", "C", "C", "C", "C", "C", "C", "C", "C", "C", "C", "Ta", "Ta", "Ta", "Ta", "Ta", "Ta", "Ta", "Ta", "Ta", "Ta", "Ta", "Ta", "C", "C", "C", "C", "C", "C", "C", "C", "C", "C", "C", "C", "Ta", "Ta", "Ta", "Ta", "Ta", "Ta", "Ta", "Ta", "Ta", "Ta", "Ta", "Ta", "C", "C", "C", "C", "C", "C", "C", "C", "C", "C", "C", "C"], "cartesian_positions_angstrom": [[-13.508, 3.895, -16.631], [-13.512, 0.896, -16.636], [-2.184, 0.883, -16.62], [-10.694, 5.384, -16.624], [-2.182, 3.884, -16.614], [-10.68, 2.384, -16.593], [-7.869, 3.883, -16.569], [-7.86, 0.895, -16.562], [-5.001, 2.386, -16.617], [-16.372, 2.39, -16.541], [-5.045, 5.386, -16.58], [-16.369, 5.392, -16.525], [-12.54, 5.393, -15.303], [-6.86, 5.378, -15.296], [-6.837, 2.383, -15.304], [-15.362, 0.908, -15.292], [-15.353, 3.888, -15.296], [-9.719, 3.866, -15.301], [-12.536, 2.395, -15.287], [-9.729, 0.904, -15.298], [-1.206, 5.387, -15.282], [-1.244, 2.384, -15.288], [-4.085, 0.863, -15.27], [-4.077, 3.893, -15.273], [-8.787, 5.393, -14.199], [-14.401, 5.402, -14.158], [-3.046, 2.373, -14.142], [-14.422, 2.404, -14.134], [-3.03, 5.373, -14.101], [-11.518, 3.887, -14.089], [-11.542, 0.892, -14.09], [-5.958, 3.856, -14.061], [-0.275, 0.92, -14.022], [-5.95, 0.871, -14.033], [-0.262, 3.856, -14.038], [-8.722, 2.39, -13.991], [-2.11, 3.802, -12.337], [-10.447, 5.415, -12.275], [-10.592, 2.374, -12.264], [-2.186, 1.013, -12.199], [-15.89, 2.333, -12.163], [-6.809, 2.446, -12.11], [-13.094, 5.246, -11.762], [-16.196, 5.474, -11.752], [-4.523, 5.553, -11.689], [-7.578, 5.616, -11.704], [-10.554, 2.981, -9.723], [-2.047, 3.02, -9.788], [-6.438, 2.912, -9.502], [-15.049, 2.848, -9.556], [-8.432, 4.571, -9.458], [-16.952, 4.619, -9.421], [-12.809, 4.283, -9.416], [-4.281, 4.401, -9.398], [-2.122, 1.589, -7.52], [-10.612, 1.542, -7.513], [-12.72, 0.037, -7.45], [-6.354, 1.463, -7.407], [-14.858, 1.462, -7.41], [-4.196, 0.083, -7.397], [-8.509, 0.101, -7.368], [-0.03, 0.136, -7.338], [-12.744, 4.501, -5.309], [-8.496, 4.501, -5.309], [-4.248, 4.501, -5.309], [-16.992, 4.501, -5.309], [-14.868, 2.953, -5.309], [-10.62, 2.953, -5.309], [-6.372, 2.953, -5.309], [-2.124, 2.953, -5.309], [-12.744, 0.047, -3.186], [-14.868, 1.5, -3.186], [-8.496, 0.047, -3.186], [-10.62, 1.5, -3.186], [-4.248, 0.047, -3.186], [-6.372, 1.5, -3.186], [-16.992, 0.047, -3.186], [-2.124, 1.5, -3.186], [-12.744, 4.501, -1.062], [-8.496, 4.501, -1.062], [-4.248, 4.501, -1.062], [-16.992, 4.501, -1.062], [-14.868, 2.953, -1.062], [-10.62, 2.953, -1.062], [-6.372, 2.953, -1.062], [-2.124, 2.953, -1.062], [-12.744, 0.047, 1.062], [-14.868, 1.5, 1.062], [-8.496, 0.047, 1.062], [-10.62, 1.5, 1.062], [-4.248, 0.047, 1.062], [-6.372, 1.5, 1.062], [-16.992, 0.047, 1.062], [-2.124, 1.5, 1.062], [-12.744, 4.501, 3.186], [-8.496, 4.501, 3.186], [-4.248, 4.501, 3.186], [-16.992, 4.501, 3.186], [-14.868, 2.953, 3.186], [-10.62, 2.953, 3.186], [-6.372, 2.953, 3.186], [-2.124, 2.953, 3.186], [-12.744, 0.047, 5.309], [-14.868, 1.5, 5.309], [-8.496, 0.047, 5.309], [-10.62, 1.5, 5.309], [-4.248, 0.047, 5.309], [-6.372, 1.5, 5.309], [-16.992, 0.047, 5.309], [-2.124, 1.5, 5.309], [-2.095, 3.042, 7.295], [-8.468, 4.401, 7.372], [-14.842, 2.998, 7.412], [-10.65, 2.983, 7.403], [-6.329, 2.918, 7.454], [0.015, 4.52, 7.407], [-4.222, 4.521, 7.49], [-12.741, 4.58, 7.571], [-14.987, 1.42, 9.422], [-10.488, 1.455, 9.414], [-6.387, 1.287, 9.419], [-2.05, 1.74, 9.44], [-8.536, 5.79, 9.563], [-0.117, 0.01, 9.543], [-4.098, 0.184, 9.545], [-12.712, 0.208, 9.745], [-2.341, 3.016, 11.65], [-9.704, 2.1, 11.733], [-15.42, 2.247, 11.739], [-6.512, 1.929, 11.829], [-0.086, 4.844, 12.011], [-12.802, 3.329, 12.059], [-9.614, 4.944, 12.062], [-6.289, 4.718, 12.118], [-3.42, 0.177, 12.173], [-12.816, 0.18, 12.33], [-10.908, 0.247, 14.038], [-2.318, 4.717, 14.051], [-5.21, 0.221, 14.114], [-10.904, 3.27, 14.087], [-8.055, 4.744, 14.145], [-13.69, 1.736, 14.112], [-13.662, 4.722, 14.157], [-16.518, 0.228, 14.13], [-16.545, 3.222, 14.142], [-5.249, 3.262, 14.154], [-2.422, 1.68, 14.145], [-8.101, 1.738, 14.183], [-4.226, 4.728, 15.302], [-1.378, 0.209, 15.293], [-15.575, 4.738, 15.311], [-7.07, 3.224, 15.325], [-7.093, 0.239, 15.319], [-4.226, 1.729, 15.314], [-1.388, 3.208, 15.299], [-9.95, 4.747, 15.322], [-9.935, 1.752, 15.328], [-15.574, 1.739, 15.342], [-12.737, 0.236, 15.36], [-12.715, 3.234, 15.362], [-3.26, 3.225, 16.594], [-11.738, 1.739, 16.624], [-3.253, 0.21, 16.6], [-14.618, 3.241, 16.599], [-14.627, 0.232, 16.615], [-6.071, 1.729, 16.609], [-0.441, 1.72, 16.62], [-6.116, 4.733, 16.626], [-11.743, 4.744, 16.628], [-0.418, 4.728, 16.619], [-8.915, 3.237, 16.618], [-8.942, 0.24, 16.628], [-2.318, 1.726, 17.92], [-2.303, 4.726, 17.92], [-5.14, 3.231, 17.915], [-7.978, 1.74, 17.925], [-5.131, 0.23, 17.912], [-7.97, 4.738, 17.922], [-10.81, 3.237, 17.931], [-13.641, 1.736, 17.921], [-10.807, 0.238, 17.93], [-13.648, 4.735, 17.932], [-16.47, 3.227, 17.929], [-16.471, 0.228, 17.933], [-4.159, 4.734, 19.26], [-4.162, 1.73, 19.269], [-7.018, 0.238, 19.27], [-9.826, 4.739, 19.227], [-7.015, 3.232, 19.275], [-9.862, 1.737, 19.257], [-12.672, 0.23, 19.276], [-15.502, 4.736, 19.27], [-12.677, 3.236, 19.279], [-15.487, 1.735, 19.266], [-1.336, 0.235, 19.262], [-1.351, 3.233, 19.269], [-3.204, 3.234, 20.521], [-3.201, 0.229, 20.521], [-6.028, 4.735, 20.52], [-8.869, 3.235, 20.53], [-6.037, 1.733, 20.521], [-8.868, 0.233, 20.528], [-11.693, 4.735, 20.523], [-14.542, 3.232, 20.527], [-11.698, 1.735, 20.528], [-14.541, 0.235, 20.525], [-0.378, 4.734, 20.532], [-0.389, 1.734, 20.537], [-5.068, 0.237, 21.788], [-5.057, 3.228, 21.787], [-7.892, 1.727, 21.816], [-10.721, 0.236, 21.77], [-7.891, 4.73, 21.82], [-10.723, 3.236, 21.769], [-13.534, 1.736, 21.775], [-16.405, 0.233, 21.825], [-13.583, 4.735, 21.788], [-16.399, 3.234, 21.823], [-2.27, 1.73, 21.786], [-2.24, 4.73, 21.77], [-4.111, 4.731, 23.133], [-4.106, 1.732, 23.129], [-6.941, 0.228, 23.138], [-9.757, 4.734, 23.131], [-6.936, 3.231, 23.133], [-9.764, 1.732, 23.128], [-12.595, 0.232, 23.12], [-15.441, 4.737, 23.132], [-12.593, 3.235, 23.121], [-15.44, 1.736, 23.132], [-1.273, 0.234, 23.145], [-1.271, 3.236, 23.14]]}}, {"contact_face": "(100)", "contact_strains_percent": [1.0, -4.9], "area_angstrom2": 76.5, "formula": "C43As18In36P18Ta48", "electron_barrier_eV": -0.01, "hole_barrier_eV": 0.76, "interface_energy_J_per_m2": 1.43, "rough_electron_barriers_at_the_semiconductors_upper_and_lower_faces_from_the_field_in_its_middle_eV": [-0.13, 0.12], "k_mesh": [4, 2, 1], "largest_force_eV_per_angstrom": 0.093, "relaxation_settled": true, "thickest_mixed_layer_angstrom": 0.0, "contact_atoms": 91, "contact_atoms_over_3.6_angstrom_from_the_semiconductors": 65, "structure_from_the_learned_potential": {"lattice_angstrom": [[0.0, 6.001, 0.0], [-12.744, 0.0, 0.0], [0.961, -1.806, 39.059]], "species": ["C", "C", "C", "C", "C", "C", "C", "C", "Ta", "Ta", "Ta", "Ta", "Ta", "Ta", "Ta", "Ta", "Ta", "Ta", "Ta", "Ta", "Ta", "Ta", "Ta", "C", "C", "C", "Ta", "C", "C", "C", "P", "P", "In", "P", "In", "In", "In", "As", "In", "As", "As", "In", "P", "In", "In", "In", "P", "P", "As", "As", "As", "In", "In", "In", "In", "P", "In", "P", "In", "P", "As", "As", "As", "In", "In", "In", "In", "P", "In", "P", "In", "P", "As", "As", "As", "In", "In", "In", "In", "P", "In", "P", "In", "P", "In", "In", "As", "In", "As", "As", "P", "In", "P", "P", "In", "In", "In", "As", "In", "In", "As", "As", "C", "C", "C", "C", "C", "Ta", "Ta", "Ta", "Ta", "Ta", "Ta", "Ta", "Ta", "Ta", "Ta", "Ta", "Ta", "Ta", "Ta", "Ta", "Ta", "C", "C", "C", "C", "C", "C", "C", "C", "C", "C", "C", "C", "C", "C", "C", "C", "Ta", "Ta", "Ta", "Ta", "Ta", "Ta", "Ta", "Ta", "C", "C", "C", "C", "C", "C", "C", "C", "Ta", "Ta", "Ta", "Ta", "Ta", "Ta", "Ta", "Ta"], "cartesian_positions_angstrom": [[-2.24, 4.472, -16.141], [-5.439, 4.474, -16.13], [-5.45, 1.476, -16.123], [-11.788, 1.47, -16.113], [-2.242, 1.472, -16.111], [-11.798, 4.474, -16.106], [-8.618, 1.478, -16.1], [-8.621, 4.471, -16.096], [-10.2, 2.967, -16.266], [-7.048, 2.971, -16.259], [-3.83, 6.001, -16.205], [-0.65, 6.001, -16.196], [-3.834, 2.948, -16.202], [-0.643, 2.941, -16.181], [-7.047, 5.983, -16.173], [-10.2, 5.985, -16.151], [-2.238, 4.473, -14.078], [-5.384, 4.496, -14.046], [-11.828, 4.474, -14.006], [-5.404, 1.459, -14.014], [-8.636, 4.508, -13.963], [-11.81, 1.457, -13.967], [-8.647, 1.453, -13.938], [-3.828, 2.993, -13.887], [-0.662, 2.988, -13.86], [-10.198, 5.96, -13.87], [-2.242, 1.512, -13.851], [-0.636, 5.955, -13.853], [-7.05, 5.974, -13.855], [-3.841, 5.966, -13.837], [-6.948, 3.016, -12.74], [-10.285, 2.946, -12.549], [-12.641, 0.405, -11.37], [-2.258, 1.419, -11.297], [-7.652, 0.556, -11.305], [-4.52, 0.271, -11.301], [-10.57, 3.008, -9.814], [-8.45, 4.594, -9.615], [-6.491, 2.839, -9.585], [-12.719, 4.489, -9.569], [-4.356, 4.387, -9.515], [-2.14, 3.038, -9.404], [-10.594, 1.576, -7.566], [-12.687, 0.067, -7.432], [-4.28, 0.035, -7.425], [-8.53, 0.043, -7.419], [-6.399, 1.476, -7.402], [-2.12, 1.466, -7.385], [-8.496, 4.501, -5.309], [-4.248, 4.501, -5.309], [-12.744, 4.501, -5.309], [-10.62, 2.953, -5.309], [-6.372, 2.953, -5.309], [-2.124, 2.953, -5.309], [-8.496, 0.047, -3.186], [-10.62, 1.5, -3.186], [-4.248, 0.047, -3.186], [-6.372, 1.5, -3.186], [-12.744, 0.047, -3.186], [-2.124, 1.5, -3.186], [-8.496, 4.501, -1.062], [-4.248, 4.501, -1.062], [-12.744, 4.501, -1.062], [-10.62, 2.953, -1.062], [-6.372, 2.953, -1.062], [-2.124, 2.953, -1.062], [-8.496, 0.047, 1.062], [-10.62, 1.5, 1.062], [-4.248, 0.047, 1.062], [-6.372, 1.5, 1.062], [-12.744, 0.047, 1.062], [-2.124, 1.5, 1.062], [-8.496, 4.501, 3.186], [-4.248, 4.501, 3.186], [-12.744, 4.501, 3.186], [-10.62, 2.953, 3.186], [-6.372, 2.953, 3.186], [-2.124, 2.953, 3.186], [-8.496, 0.047, 5.309], [-10.62, 1.5, 5.309], [-4.248, 0.047, 5.309], [-6.372, 1.5, 5.309], [-12.744, 0.047, 5.309], [-2.124, 1.5, 5.309], [-6.352, 2.984, 7.382], [-2.165, 2.985, 7.396], [-12.741, 4.47, 7.4], [-10.599, 2.933, 7.405], [-8.482, 4.48, 7.457], [-4.271, 4.578, 7.559], [-10.526, 1.338, 9.434], [-12.735, 0.092, 9.455], [-2.153, 1.461, 9.482], [-6.464, 1.637, 9.549], [-8.381, 5.924, 9.639], [-4.352, 0.154, 9.734], [-10.236, 3.03, 11.274], [-12.501, 4.345, 11.348], [-2.119, 3.122, 11.395], [-7.279, 2.732, 11.791], [-4.356, 5.659, 12.405], [-7.744, 5.718, 12.446], [-10.854, 2.661, 13.854], [-1.289, 2.651, 13.896], [-4.466, 2.663, 13.906], [-1.28, 5.685, 13.933], [-10.843, 5.681, 13.94], [-12.449, 4.193, 13.976], [-5.991, 4.196, 13.977], [-2.857, 4.145, 13.998], [-9.328, 4.187, 13.991], [-5.987, 1.182, 13.999], [-9.361, 1.157, 14.022], [-2.838, 1.18, 14.046], [-12.447, 1.17, 14.122], [-7.656, 2.673, 16.174], [-4.483, 2.683, 16.17], [-7.641, 5.674, 16.188], [-10.83, 2.692, 16.221], [-1.301, 5.642, 16.229], [-1.286, 2.695, 16.245], [-10.838, 5.651, 16.236], [-4.463, 5.669, 16.272], [-6.06, 4.178, 16.113], [-9.241, 4.179, 16.123], [-6.055, 1.171, 16.118], [-9.254, 1.167, 16.13], [-2.878, 1.177, 16.15], [-2.888, 4.164, 16.16], [-12.432, 4.172, 16.176], [-12.436, 1.169, 16.19], [-1.286, 5.672, 18.46], [-10.841, 5.671, 18.462], [-7.655, 5.671, 18.416], [-4.475, 5.672, 18.447], [-1.285, 2.671, 18.463], [-10.844, 2.671, 18.45], [-7.658, 2.672, 18.402], [-4.472, 2.672, 18.435], [-12.437, 1.169, 18.395], [-9.248, 1.171, 18.361], [-6.067, 1.178, 18.35], [-2.876, 1.172, 18.39], [-12.437, 4.172, 18.399], [-9.25, 4.171, 18.348], [-6.067, 4.166, 18.342], [-2.874, 4.17, 18.4], [-12.434, 4.168, 20.643], [-9.248, 4.168, 20.631], [-6.065, 4.168, 20.627], [-2.877, 4.169, 20.637], [-12.432, 1.169, 20.643], [-9.245, 1.168, 20.618], [-6.068, 1.17, 20.62], [-2.88, 1.169, 20.627], [-10.841, 5.666, 20.709], [-7.657, 5.66, 20.698], [-4.47, 5.668, 20.708], [-1.282, 5.673, 20.704], [-10.838, 2.67, 20.712], [-7.657, 2.677, 20.706], [-4.472, 2.671, 20.715], [-1.282, 2.665, 20.719]]}, "structure_relaxed_in_r2scan": {"lattice_angstrom": [[0.0, 6.001, 0.0], [-12.744, 0.0, 0.0], [0.905, -1.681, 39.086]], "species": ["C", "C", "C", "C", "C", "C", "C", "C", "Ta", "Ta", "Ta", "Ta", "Ta", "Ta", "Ta", "Ta", "Ta", "Ta", "Ta", "Ta", "Ta", "Ta", "Ta", "C", "C", "C", "Ta", "C", "C", "C", "P", "P", "In", "P", "In", "In", "In", "As", "In", "As", "As", "In", "P", "In", "In", "In", "P", "P", "As", "As", "As", "In", "In", "In", "In", "P", "In", "P", "In", "P", "As", "As", "As", "In", "In", "In", "In", "P", "In", "P", "In", "P", "As", "As", "As", "In", "In", "In", "In", "P", "In", "P", "In", "P", "In", "In", "As", "In", "As", "As", "P", "In", "P", "P", "In", "In", "In", "As", "In", "In", "As", "As", "C", "C", "C", "C", "C", "Ta", "Ta", "Ta", "Ta", "Ta", "Ta", "Ta", "Ta", "Ta", "Ta", "Ta", "Ta", "Ta", "Ta", "Ta", "Ta", "C", "C", "C", "C", "C", "C", "C", "C", "C", "C", "C", "C", "C", "C", "C", "C", "Ta", "Ta", "Ta", "Ta", "Ta", "Ta", "Ta", "Ta", "C", "C", "C", "C", "C", "C", "C", "C", "Ta", "Ta", "Ta", "Ta", "Ta", "Ta", "Ta", "Ta"], "cartesian_positions_angstrom": [[-2.24, 4.409, -16.156], [-5.434, 4.415, -16.169], [-5.437, 1.413, -16.184], [-11.788, 1.409, -16.161], [-2.249, 1.417, -16.179], [-11.794, 4.414, -16.141], [-8.611, 1.413, -16.159], [-8.618, 4.422, -16.143], [-10.197, 2.903, -16.228], [-7.035, 2.908, -16.232], [-3.833, 5.928, -16.246], [-0.649, 5.934, -16.23], [-3.829, 2.893, -16.223], [-0.648, 2.89, -16.209], [-7.037, 5.922, -16.193], [-10.197, 5.934, -16.184], [-2.239, 4.408, -14.083], [-5.393, 4.441, -14.06], [-11.814, 4.408, -14.024], [-5.402, 1.403, -14.049], [-8.63, 4.438, -13.985], [-11.821, 1.391, -13.999], [-8.626, 1.391, -13.955], [-3.825, 2.933, -13.951], [-0.663, 2.922, -13.917], [-10.175, 5.89, -13.927], [-2.243, 1.436, -13.964], [-0.631, 5.886, -13.924], [-7.044, 5.91, -13.94], [-3.853, 5.911, -13.916], [-6.936, 2.939, -12.657], [-10.297, 2.872, -12.54], [-12.738, 0.34, -11.376], [-2.332, 1.389, -11.368], [-7.575, 0.427, -11.304], [-4.572, 0.189, -11.277], [-10.536, 3.048, -9.852], [-8.451, 4.62, -9.531], [-6.519, 2.831, -9.68], [-12.73, 4.462, -9.547], [-4.353, 4.338, -9.459], [-2.142, 2.991, -9.44], [-10.611, 1.601, -7.567], [-12.688, 0.069, -7.435], [-4.3, 0.038, -7.425], [-8.529, 0.096, -7.382], [-6.397, 1.513, -7.413], [-2.126, 1.452, -7.387], [-8.496, 4.501, -5.309], [-4.248, 4.501, -5.309], [-12.744, 4.501, -5.309], [-10.62, 2.953, -5.309], [-6.372, 2.953, -5.309], [-2.124, 2.953, -5.309], [-8.496, 0.047, -3.186], [-10.62, 1.5, -3.186], [-4.248, 0.047, -3.186], [-6.372, 1.5, -3.186], [-12.744, 0.047, -3.186], [-2.124, 1.5, -3.186], [-8.496, 4.501, -1.062], [-4.248, 4.501, -1.062], [-12.744, 4.501, -1.062], [-10.62, 2.953, -1.062], [-6.372, 2.953, -1.062], [-2.124, 2.953, -1.062], [-8.496, 0.047, 1.062], [-10.62, 1.5, 1.062], [-4.248, 0.047, 1.062], [-6.372, 1.5, 1.062], [-12.744, 0.047, 1.062], [-2.124, 1.5, 1.062], [-8.496, 4.501, 3.186], [-4.248, 4.501, 3.186], [-12.744, 4.501, 3.186], [-10.62, 2.953, 3.186], [-6.372, 2.953, 3.186], [-2.124, 2.953, 3.186], [-8.496, 0.047, 5.309], [-10.62, 1.5, 5.309], [-4.248, 0.047, 5.309], [-6.372, 1.5, 5.309], [-12.744, 0.047, 5.309], [-2.124, 1.5, 5.309], [-6.348, 2.996, 7.374], [-2.146, 2.993, 7.395], [-12.725, 4.48, 7.41], [-10.587, 2.934, 7.417], [-8.475, 4.497, 7.463], [-4.259, 4.583, 7.554], [-10.504, 1.331, 9.43], [-12.713, 0.082, 9.502], [-2.129, 1.452, 9.451], [-6.426, 1.676, 9.54], [-8.324, 5.975, 9.644], [-4.338, 0.165, 9.737], [-10.189, 3.05, 11.252], [-12.479, 4.293, 11.351], [-2.126, 3.146, 11.347], [-7.299, 2.777, 11.788], [-4.397, 5.724, 12.411], [-7.805, 5.749, 12.469], [-10.89, 2.719, 13.876], [-1.336, 2.706, 13.968], [-4.49, 2.724, 13.989], [-1.315, 5.742, 13.949], [-10.91, 5.746, 13.982], [-12.49, 4.251, 14.041], [-6.025, 4.235, 13.972], [-2.885, 4.203, 13.981], [-9.396, 4.258, 14.023], [-6.025, 1.248, 14.002], [-9.413, 1.211, 14.049], [-2.888, 1.242, 14.036], [-12.497, 1.229, 14.114], [-7.725, 2.727, 16.177], [-4.533, 2.748, 16.183], [-7.687, 5.726, 16.199], [-10.908, 2.752, 16.247], [-1.332, 5.713, 16.231], [-1.348, 2.758, 16.257], [-10.884, 5.718, 16.247], [-4.495, 5.725, 16.237], [-6.121, 4.229, 16.123], [-9.292, 4.232, 16.154], [-6.111, 1.238, 16.145], [-9.303, 1.233, 16.166], [-2.929, 1.233, 16.163], [-2.934, 4.236, 16.17], [-12.489, 4.235, 16.213], [-12.491, 1.234, 16.193], [-1.341, 5.737, 18.453], [-10.896, 5.735, 18.467], [-7.706, 5.73, 18.412], [-4.525, 5.736, 18.428], [-1.332, 2.725, 18.466], [-10.89, 2.73, 18.462], [-7.702, 2.733, 18.411], [-4.517, 2.73, 18.443], [-12.478, 1.223, 18.425], [-9.295, 1.23, 18.393], [-6.106, 1.234, 18.378], [-2.941, 1.233, 18.416], [-12.49, 4.233, 18.424], [-9.294, 4.236, 18.368], [-6.111, 4.235, 18.353], [-2.943, 4.231, 18.412], [-12.484, 4.231, 20.655], [-9.298, 4.228, 20.641], [-6.118, 4.23, 20.64], [-2.925, 4.23, 20.634], [-12.487, 1.236, 20.643], [-9.298, 1.235, 20.656], [-6.119, 1.233, 20.661], [-2.926, 1.235, 20.637], [-10.88, 5.728, 20.694], [-7.705, 5.736, 20.699], [-4.529, 5.729, 20.675], [-1.337, 5.74, 20.673], [-10.889, 2.727, 20.694], [-7.712, 2.74, 20.705], [-4.528, 2.729, 20.692], [-1.337, 2.734, 20.686]]}}], "notes_on_the_results": {"notes": ["at electron barriers under 0.10 eV the Fermi level is inside r²SCAN's own conduction band, whose electrons may hold the barrier up", "the search could add or remove atoms at the chemical potentials given, as if from a reservoir, and the interface energy includes what that gained; had the two crystals been their only source, with pure elements left over or the alloy's proportions shifted, the same cells would give 1.86 J/m², or less if those elements reacted in turn"]}, "run_times": ["structure search with the learned potential PET-MAD, 4 runs (109 to 232 atoms): 707 to 1,701 s each on 16 vCPUs (AMD EPYC).", "r²SCAN relaxation in our DFT code (232 atoms): 437 s on 60 vCPUs (AMD EPYC).", "r²SCAN single point in our DFT code (232 atoms): 342 s on 60 vCPUs (AMD EPYC).", "r²SCAN relaxation in our DFT code (163 atoms): 399 s on 16 vCPUs (AMD EPYC).", "r²SCAN single point in our DFT code (163 atoms): 268 s on 16 vCPUs (AMD EPYC)."]}